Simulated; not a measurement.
{"formula": "SnBiAs2", "space_group": "R3m", "property": "orbital make-up of the electronic states", "method": {"name": "r²SCAN+rVV10, with Löwdin's projections of the states", "program": "our DFT code", "known_error": "In our tests on 61 crystals, our DFT code and VASP agreed within 0.05 eV on a centre and 1 point on a share nine times in ten, but another choice of orbitals often changes a share by 10 to 60% of itself, and typically moves a centre by 0.1 eV, or by 0.3 for an early metal's d and 0.7 for a metal's p."}, "notes": ["Our DFT code projects the states on free atoms' orbitals, made orthogonal by Löwdin's method, and our own script averages over energy, so counts and shares are approximate.", "A shell's centre is the mean energy of the middle 80% of its filled states, over all its element's atoms, and its marks are the means around their 10% and 90% points. Its count includes its share of the bonds, so a formally empty shell has one too.", "Energies are from the Fermi level, and states are counted down to −17 eV. A shell may have gaps between its marks, so its centre is a mean and needn't be a level. Weight in a distant band can pull a mark far out, and the centre too.", "Densities of states are of both spins, and are converged to about 5%, except beside narrow peaks and in dips. Those at the Fermi level are averaged over about 0.1 eV, so beside a steep edge they take in its tail.", "The rest of the states lies in shells that aren't named, such as most elements' outer s, or in no orbital, as between the atoms.", "These states are calculated without spin–orbit coupling, which would split Bi 6p and Sn 5p."], "values": {"filled_shells": {"Sn 5s": {"electrons_per_atom": 1.6, "centre_eV": -6.65, "lower_mark_eV": -11.2, "upper_mark_eV": -1.6}, "Sn 5p": {"electrons_per_atom": 2.2, "centre_eV": null, "lower_mark_eV": null, "upper_mark_eV": -0.8}, "Bi 6s": {"electrons_per_atom": 1.9, "centre_eV": -10.74, "lower_mark_eV": -13.2, "upper_mark_eV": -5.2}, "Bi 6p": {"electrons_per_atom": 2.7, "centre_eV": -3.26, "lower_mark_eV": null, "upper_mark_eV": -0.8}, "As 4s": {"electrons_per_atom": 1.7, "centre_eV": -10.46, "lower_mark_eV": -12.7, "upper_mark_eV": -5.0}, "As 4p": {"electrons_per_atom": 3.5, "centre_eV": -2.79, "lower_mark_eV": -6.9, "upper_mark_eV": -0.8}}, "states_at_the_fermi_level_per_eV_per_atom": 0.51, "mean_states_per_eV_per_atom_in_ranges_from_the_fermi_level": {"−1.5 to 0 eV": 0.54, "−0.3 to 0 eV": 0.43, "0 to 0.3 eV": 0.45, "0 to 1.5 eV": 0.25}, "shares_at_the_fermi_level_percent": {"As 4p": 43, "Bi 6p": 20, "Sn 5p": 17, "Sn 5s": 11, "As 4s": 4, "Bi 6s": 3, "the rest": 2}, "states_at_the_fermi_level_per_eV_per_atom_of_its_element": {"Sn 5s": 0.22, "Sn 5p": 0.34, "Bi 6s": 0.064, "Bi 6p": 0.4, "As 4s": 0.044, "As 4p": 0.44}}, "structure": {"cell": {"a": 4.009, "c": 23.02}, "sites": [["Sn", "3a", 0, 0, 0], ["Bi", "3a", 0, 0, 0.167], ["As", "3a", 0, 0, 0.5693], ["As", "3a", 0, 0, 0.7288]], "relaxed_in": "r²SCAN+rVV10", "starting_structure": "a calculated one from the Alexandria database"}, "ground_state": {"method": "r²SCAN+rVV10", "program": "our DFT code", "energy_above_hull_meV_per_atom": 117, "magnetic_order": "none"}, "notes_on_the_results": {"notes": ["Part of Sn 5p lies far down, among the s bands, which pull its lower mark down to −11.2 eV, and can pull its centre too, which comes out at −3.76 eV, so neither is given as a value.", "Part of Bi 6p lies far down, among the s bands, which pull its lower mark down to −9.2 eV, so that isn't given as a value.", "Within 1.5 eV of the Fermi level the density of states, per eV and atom and averaged over about 0.1 eV, is highest (0.73) at −1.10 eV. Within 1.5 eV of the Fermi level it is lowest (0.12) at +0.85 eV."]}, "run_times": {"this_property": ["Our DFT code, r²SCAN+rVV10 single point with density of states (4 atoms, 10×10×10 k-mesh, 19×19×19 k-mesh for the density of states): 42 s on 16 vCPUs (Intel Xeon)."]}}